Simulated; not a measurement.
{"formula": "Ba2MgAsP", "space_group": "Cmc2_1", "property": "electric field gradients and quadrupole couplings", "method": {"name": "r²SCAN+rVV10", "program": "dft", "known_error": "In our tests on 74 crystals, 83 quadrupole couplings of various elements lay typically 10% from the measured ones, and within 25% four times in five, though small ones can be far off."}, "notes": ["The gradients are for atoms at rest. Vzz is the tensor's principal value of largest size. A coupling is the size of eQVzz/h, for the isotope's tabulated quadrupole moment Q (Stone, IAEA, INDC(NDS)-0833, 2021). A site's number counts its element's sites in the structure's order."], "caution": "Some of these results are doubtful; see the notes after them.", "values": {"sites": {"Ba1": {"Vzz_1e21_V_per_m2": 10.3, "asymmetry": 0.53, "isotope": "137Ba", "quadrupole_coupling_size_MHz": 59.0, "highest_NQR_line_MHz": 30.9}, "Ba2": {"Vzz_1e21_V_per_m2": 12.3, "asymmetry": 0.55, "isotope": "137Ba", "quadrupole_coupling_size_MHz": 70.4, "highest_NQR_line_MHz": 36.9}, "Mg": {"Vzz_1e21_V_per_m2": -1.08, "asymmetry": 0.5, "isotope": "25Mg", "quadrupole_coupling_size_MHz": 5.17, "highest_NQR_line_MHz": 1.49}, "As": {"Vzz_1e21_V_per_m2": -8.7, "asymmetry": 0.95, "Vzz_axis": "along a", "isotope": "75As", "quadrupole_coupling_size_MHz": 65.4, "highest_NQR_line_MHz": 37.3}, "P": {"Vzz_1e21_V_per_m2": -2.49, "asymmetry": 0.61}}}, "structure": {"cell": {"a": 4.509, "b": 17.039, "c": 8.137}, "sites": [["Ba", "4a", 0, 0.0446, 0], ["Ba", "4a", 0, 0.2064, 0.3359], ["Mg", "4a", 0, 0.4058, 0.1432], ["As", "4a", 0, 0.4427, 0.8047], ["P", "4a", 0, 0.1666, 0.7128]], "relaxed_in": "r²SCAN+rVV10", "starting_structure": "a calculated one from the Open Quantum Materials Database"}, "ground_state": {"method": "r²SCAN+rVV10", "program": "dft", "energy_above_hull_meV_per_atom": 1, "magnetic_order": "none"}, "notes_on_the_results": {"notes": ["By Löwdin's projections, As's p orbital along the axis of Vzz holds 1.42 electrons, and the two across it 1.41 each on average. These counts move charge from anions to cations, so they compare only between sites with like neighbours, and to about 0.03 electron. In our tests an imbalance of under 0.2 electron followed the gradient poorly.", "Where the asymmetry is near 1, Vzz's sign and axis say little.", "The remaining notes are on the crystal's structure and ground state.", "At its size, the gap in r²SCAN+rVV10 is typically 20 to 40% too narrow, by our tests, and can be under half the real one."]}, "run_times": {"this_property": ["r²SCAN+rVV10 single point with electric field gradients (10 atoms, 144 k-points): 25 s on 4 vCPUs (AMD EPYC).", "r²SCAN+rVV10 single point (10 atoms, 144 k-points): 39 s on 4 vCPUs (AMD EPYC).", "Together these used 4.3 vCPU-minutes."]}}